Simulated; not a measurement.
{"material": "ScCo on SiGe(001)", "family": "metallic compounds on silicon and germanium", "design": {"semiconductor": "SiGe", "face": "(001)", "contact": "ScCo"}, "name": "ScCo on SiGe(001)", "semiconductor": "SiGe", "semiconductor_face": "(001)", "contact": "ScCo", "contact_structure": "relaxed from COD 1523971", "contact_space_group": "Pm-3m", "spin": "none, so any magnetic order is left out", "terminating_element": null, "segregated_element": null, "method": "Periodic cells of alternating semiconductor and contact, each with two interfaces and its own orientation of the contact, which takes the strain. The learned potential PET-MAD chose each cell's endings and arrangement. Our DFT code then relaxed all but the semiconductor's middle in r²SCAN (PAW, 480 eV). A barrier joins r²SCAN's Fermi level to the bulk's HSE06 band edges through the electrostatic potential in that middle, with spin–orbit coupling in the valence edge. It and the interface energy are means of the cell's two interfaces. The interface energy is against the bulk semiconductor and the strained contact, whose strain energy is the learned potential's, at the chemical potentials given, which are in the middle of any range that is left free, and against the pure element for any added atoms. That with no reservoir has each cell at the potentials that favour it least, of those that the two crystals allow. A relaxation has settled once its forces are under 0.12 eV/Å and the next step promises under 0.03 eV, or once they are under 0.35 eV/Å and two steps have gained under 0.03 eV.", "check_against_measurements": {"summary": "This method failed its comparison with measurements on such contacts. Against published barriers of 12 compound contacts on Si and Ge, half of them sputtered nitrides and most with one reading, it was 0.30 eV off (root mean square). The difference between two contacts was 0.36 eV off, which is worse than the 0.26 eV of predicting none, and had the right sign in only 7 of 18 pairs that differ by 0.2 eV or more. Three of the nitrides, including the worst miss, had an amorphous layer at the interface, which the calculation lacks, but it fails without them too. SiGe and interface energies are unchecked. So these values are this method's, and aren't known to be a real contact's.", "properties": {}}, "notes": ["every interface is clean and at 0 K; the search lets the outer 3 to 4 Å of each crystal mix, which for a reactive metal can take up most or all of the contact, as that may be only 11 Å thick", "the search is short and can miss the lowest arrangement, and the barriers have no image lowering or band bending", "the k-mesh is shifted to leave out the zone's centre, so states at a band's very edge aren't sampled; a negative barrier means that the Fermi level lies in the band, and its size is rough", "VASP supplied the band edges' small steps from the k-mesh to the true extrema, and the spin–orbit shift", "SiGe is an ordered crystal, which stands for the alloy with equal parts"], "caution": "Some of these results are doubtful; see the notes after them.", "electron_barrier_eV": 0.34, "hole_barrier_eV": 0.7, "hse06_band_gap_eV": 1.03, "interface_energy_J_per_m2": -0.21, "interface_energy_with_no_reservoir_J_per_m2": -0.07, "values_are": "means over the cells", "cells_without_a_result": 0, "barrier_standard_error_eV": 0.1, "barrier_standard_error_is": "from the 0.14 eV by which such a contact's cells usually scatter", "chemical_potentials_against_the_elements_eV": {"Si": 0.01, "Ge": 0.01, "Sc": -0.32, "Co": -0.32}, "cells": [{"contact_face": "(100)", "contact_strains_percent": [-1.2, -1.2], "area_angstrom2": 76.9, "formula": "Co33Ge44Sc38Si46", "electron_barrier_eV": 0.36, "hole_barrier_eV": 0.68, "interface_energy_J_per_m2": -0.1, "depth_of_the_deepest_atom_whose_bonding_differs_from_the_bulks_angstrom": 4.2, "k_mesh": [4, 4, 1], "largest_force_eV_per_angstrom": 0.108, "relaxation_settled": true, "thickest_mixed_layer_angstrom": 4.4, "contact_atoms": 71, "contact_atoms_over_3.6_angstrom_from_the_semiconductors": 26, "structure_from_the_learned_potential": {"lattice_angstrom": [[3.921, 7.841, 0.0], [-7.841, 3.921, 0.0], [-0.038, 1.252, 38.298]], "species": ["Sc", "Sc", "Sc", "Sc", "Sc", "Sc", "Sc", "Sc", "Co", "Co", "Co", "Si", "Co", "Co", "Co", "Si", "Si", "Co", "Si", "Si", "Co", "Sc", "Sc", "Ge", "Sc", "Sc", "Sc", "Sc", "Ge", "Ge", "Ge", "Ge", "Ge", "Si", "Si", "Si", "Si", "Si", "Ge", "Ge", "Ge", "Ge", "Ge", "Si", "Si", "Si", "Si", "Si", "Ge", "Ge", "Ge", "Ge", "Ge", "Si", "Si", "Si", "Si", "Si", "Ge", "Ge", "Ge", "Ge", "Ge", "Si", "Si", "Si", "Si", "Si", "Ge", "Ge", "Ge", "Ge", "Ge", "Si", "Si", "Si", "Si", "Si", "Ge", "Ge", "Ge", "Ge", "Ge", "Si", "Si", "Si", "Si", "Si", "Ge", "Ge", "Ge", "Ge", "Ge", "Si", "Si", "Si", "Si", "Si", "Ge", "Ge", "Ge", "Ge", "Ge", "Sc", "Sc", "Si", "Si", "Si", "Sc", "Co", "Ge", "Si", "Sc", "Si", "Sc", "Sc", "Sc", "Sc", "Si", "Ge", "Co", "Ge", "Co", "Co", "Co", "Co", "Co", "Co", "Co", "Sc", "Sc", "Sc", "Sc", "Sc", "Sc", "Sc", "Sc", "Co", "Co", "Co", "Co", "Co", "Co", "Co", "Co", "Sc", "Sc", "Sc", "Sc", "Sc", "Sc", "Sc", "Sc", "Co", "Co", "Co", "Co", "Co", "Co", "Co", "Co"], "cartesian_positions_angstrom": [[-5.645, 3.732, -16.245], [0.177, 5.648, -16.182], [-3.828, 7.472, -16.049], [-4.648, 10.39, -15.947], [-2.694, 4.685, -15.949], [-1.898, 1.603, -15.859], [1.069, 2.689, -15.912], [-0.914, 8.526, -15.74], [1.183, 7.326, -14.352], [0.05, 0.562, -14.328], [-1.094, 3.495, -14.116], [-3.632, 3.117, -13.984], [-5.225, 4.911, -13.996], [-2.914, 8.407, -13.912], [-1.243, 6.328, -13.84], [-2.285, 10.545, -13.87], [0.698, 4.906, -13.669], [-5.283, 7.547, -13.462], [-3.458, 6.205, -13.497], [0.747, 2.362, -13.16], [-0.576, 9.102, -13.011], [-4.768, 10.106, -12.958], [-1.817, 1.364, -12.587], [0.29, 7.077, -12.171], [-1.751, 4.516, -11.922], [-5.853, 4.114, -11.617], [-2.392, 7.999, -11.531], [-5.781, 7.874, -11.05], [-3.996, 2.142, -10.762], [-3.901, 5.874, -10.512], [0.035, 2.082, -10.52], [-3.944, 10.055, -10.389], [0.042, 5.712, -10.161], [-2.028, 1.967, -9.24], [-1.917, 9.82, -9.123], [-5.87, 5.848, -9.024], [-2.046, 5.884, -8.977], [2.044, 5.959, -8.888], [-1.986, 3.866, -7.682], [-1.948, 7.883, -7.638], [-5.87, 3.883, -7.623], [1.943, 7.961, -7.631], [-5.85, 7.84, -7.598], [-0.001, 7.856, -6.238], [-3.908, 3.913, -6.244], [-3.896, 7.842, -6.231], [-0.012, 0.014, -6.253], [-0.022, 3.906, -6.268], [-3.921, 1.96, -4.852], [-3.921, 5.881, -4.852], [-3.921, 9.802, -4.852], [0.0, 1.96, -4.852], [0.0, 5.881, -4.852], [1.96, 5.881, -3.465], [-1.96, 1.96, -3.465], [-1.96, 5.881, -3.465], [-1.96, 9.802, -3.465], [-5.881, 5.881, -3.465], [1.96, 7.841, -2.079], [-1.96, 3.921, -2.079], [-1.96, 7.841, -2.079], [-5.881, 3.921, -2.079], [1.96, 3.921, -2.079], [-3.921, 7.841, -0.693], [0.0, 0.0, -0.693], [0.0, 3.921, -0.693], [0.0, 7.841, -0.693], [-3.921, 3.921, -0.693], [-3.921, 9.802, 0.693], [0.0, 1.96, 0.693], [0.0, 5.881, 0.693], [-3.921, 1.96, 0.693], [-3.921, 5.881, 0.693], [-1.96, 5.881, 2.079], [-1.96, 9.802, 2.079], [-5.881, 5.881, 2.079], [1.96, 5.881, 2.079], [-1.96, 1.96, 2.079], [-1.96, 7.841, 3.465], [-5.881, 3.921, 3.465], [1.96, 3.921, 3.465], [1.96, 7.841, 3.465], [-1.96, 3.921, 3.465], [0.0, 3.921, 4.852], [0.0, 7.841, 4.852], [-3.921, 3.921, 4.852], [-3.921, 7.841, 4.852], [0.0, 0.0, 4.852], [-0.003, 5.874, 6.27], [-3.886, 1.959, 6.209], [-3.915, 5.88, 6.234], [-3.978, 9.803, 6.258], [0.017, 1.961, 6.231], [-1.941, 9.805, 7.562], [-1.943, 1.927, 7.6], [-5.865, 5.888, 7.636], [-1.975, 5.865, 7.666], [1.906, 5.95, 7.743], [-5.984, 3.916, 9.018], [-1.89, 7.843, 9.007], [-1.984, 3.85, 9.035], [2.043, 7.988, 9.213], [1.964, 3.874, 9.122], [-3.864, 9.646, 9.646], [-3.738, 6.224, 10.209], [-4.059, 3.27, 10.311], [-0.056, 8.645, 10.433], [-0.03, 3.599, 10.363], [-7.558, 4.782, 11.208], [-1.96, 7.807, 11.374], [2.313, 6.329, 11.659], [-2.247, 0.955, 12.228], [-2.005, 3.709, 12.172], [-4.786, 5.055, 12.379], [1.396, 3.65, 12.639], [-3.622, 8.811, 12.943], [-0.058, 6.686, 12.77], [-4.74, 2.116, 12.882], [-0.606, -0.33, 13.58], [-2.691, 6.175, 13.083], [-6.512, 4.828, 13.654], [-0.524, 2.231, 14.062], [-2.68, 0.912, 14.445], [-3.854, 4.165, 14.32], [2.078, 5.75, 14.342], [-4.668, 6.754, 14.358], [-0.933, 4.792, 14.389], [-6.64, 2.698, 14.656], [-1.74, 7.883, 14.452], [1.063, 3.812, 15.987], [-5.71, 4.864, 16.067], [0.191, 6.797, 15.987], [-3.852, 8.784, 16.078], [-4.744, 1.902, 16.114], [-1.96, 3.009, 16.16], [-0.8, 0.074, 16.206], [-2.779, 5.923, 16.025], [0.111, 1.972, 17.717], [-6.716, 2.908, 17.626], [-3.808, 3.932, 17.646], [-2.792, 0.966, 17.637], [2.07, 5.848, 17.58], [-4.797, 6.827, 17.589], [-1.812, 7.812, 17.589], [-0.849, 4.872, 17.596], [-0.853, -0.022, 19.251], [-3.789, 8.807, 19.137], [-4.763, 1.943, 19.263], [0.125, 6.838, 19.096], [1.099, 3.906, 19.179], [-5.766, 4.876, 19.115], [-2.809, 5.868, 19.174], [-1.837, 2.927, 19.266], [0.09, 1.959, 20.823], [-6.721, 2.873, 20.732], [-3.774, 3.905, 20.758], [-2.816, 0.976, 20.805], [2.092, 5.825, 20.687], [-4.766, 6.885, 20.675], [-1.853, 7.842, 20.716], [-0.869, 4.874, 20.777]]}, "structure_relaxed_in_r2scan": {"lattice_angstrom": [[3.921, 7.841, 0.0], [-7.841, 3.921, 0.0], [-0.008, 1.261, 38.353]], "species": ["Sc", "Sc", "Sc", "Sc", "Sc", "Sc", "Sc", "Sc", "Co", "Co", "Co", "Si", "Co", "Co", "Co", "Si", "Si", "Co", "Si", "Si", "Co", "Sc", "Sc", "Ge", "Sc", "Sc", "Sc", "Sc", "Ge", "Ge", "Ge", "Ge", "Ge", "Si", "Si", "Si", "Si", "Si", "Ge", "Ge", "Ge", "Ge", "Ge", "Si", "Si", "Si", "Si", "Si", "Ge", "Ge", "Ge", "Ge", "Ge", "Si", "Si", "Si", "Si", "Si", "Ge", "Ge", "Ge", "Ge", "Ge", "Si", "Si", "Si", "Si", "Si", "Ge", "Ge", "Ge", "Ge", "Ge", "Si", "Si", "Si", "Si", "Si", "Ge", "Ge", "Ge", "Ge", "Ge", "Si", "Si", "Si", "Si", "Si", "Ge", "Ge", "Ge", "Ge", "Ge", "Si", "Si", "Si", "Si", "Si", "Ge", "Ge", "Ge", "Ge", "Ge", "Sc", "Sc", "Si", "Si", "Si", "Sc", "Co", "Ge", "Si", "Sc", "Si", "Sc", "Sc", "Sc", "Sc", "Si", "Ge", "Co", "Ge", "Co", "Co", "Co", "Co", "Co", "Co", "Co", "Sc", "Sc", "Sc", "Sc", "Sc", "Sc", "Sc", "Sc", "Co", "Co", "Co", "Co", "Co", "Co", "Co", "Co", "Sc", "Sc", "Sc", "Sc", "Sc", "Sc", "Sc", "Sc", "Co", "Co", "Co", "Co", "Co", "Co", "Co", "Co"], "cartesian_positions_angstrom": [[-5.673, 3.709, -16.254], [0.14, 5.643, -16.198], [-3.842, 7.495, -16.124], [-4.692, 10.373, -15.956], [-2.727, 4.72, -16.019], [-1.884, 1.605, -15.892], [1.076, 2.665, -15.963], [-0.911, 8.512, -15.76], [1.15, 7.322, -14.351], [0.052, 0.55, -14.304], [-1.085, 3.53, -14.187], [-3.625, 3.099, -14.105], [-5.224, 4.905, -13.984], [-2.959, 8.468, -13.973], [-1.263, 6.348, -13.828], [-2.298, 10.574, -13.821], [0.697, 4.927, -13.694], [-5.317, 7.544, -13.387], [-3.481, 6.252, -13.614], [0.706, 2.385, -13.167], [-0.564, 9.168, -13.023], [-4.779, 10.133, -12.955], [-1.838, 1.4, -12.646], [0.238, 7.135, -12.157], [-1.815, 4.584, -11.989], [-5.77, 4.175, -11.628], [-2.463, 8.077, -11.652], [-5.759, 7.835, -11.025], [-4.002, 2.17, -10.775], [-3.856, 5.897, -10.383], [0.048, 2.029, -10.518], [-3.951, 10.058, -10.369], [0.052, 5.667, -10.207], [-2.031, 1.945, -9.24], [-1.923, 9.793, -9.1], [-5.874, 5.851, -8.97], [-1.971, 5.869, -8.913], [2.03, 5.942, -8.873], [-1.973, 3.838, -7.668], [-1.936, 7.876, -7.61], [-5.869, 3.868, -7.619], [1.95, 7.948, -7.628], [-5.853, 7.839, -7.571], [0.01, 7.858, -6.228], [-3.906, 3.909, -6.241], [-3.889, 7.839, -6.219], [-0.005, 0.008, -6.247], [-0.018, 3.9, -6.252], [-3.921, 1.96, -4.852], [-3.921, 5.881, -4.852], [-3.921, 9.802, -4.852], [0.0, 1.96, -4.852], [0.0, 5.881, -4.852], [1.96, 5.881, -3.465], [-1.96, 1.96, -3.465], [-1.96, 5.881, -3.465], [-1.96, 9.802, -3.465], [-5.881, 5.881, -3.465], [1.96, 7.841, -2.079], [-1.96, 3.921, -2.079], [-1.96, 7.841, -2.079], [-5.881, 3.921, -2.079], [1.96, 3.921, -2.079], [-3.921, 7.841, -0.693], [0.0, 0.0, -0.693], [0.0, 3.921, -0.693], [0.0, 7.841, -0.693], [-3.921, 3.921, -0.693], [-3.921, 9.802, 0.693], [0.0, 1.96, 0.693], [0.0, 5.881, 0.693], [-3.921, 1.96, 0.693], [-3.921, 5.881, 0.693], [-1.96, 5.881, 2.079], [-1.96, 9.802, 2.079], [-5.881, 5.881, 2.079], [1.96, 5.881, 2.079], [-1.96, 1.96, 2.079], [-1.96, 7.841, 3.465], [-5.881, 3.921, 3.465], [1.96, 3.921, 3.465], [1.96, 7.841, 3.465], [-1.96, 3.921, 3.465], [0.0, 3.921, 4.852], [0.0, 7.841, 4.852], [-3.921, 3.921, 4.852], [-3.921, 7.841, 4.852], [0.0, 0.0, 4.852], [-0.014, 5.875, 6.263], [-3.884, 1.963, 6.213], [-3.936, 5.877, 6.238], [-3.958, 9.804, 6.255], [0.015, 1.957, 6.217], [-1.927, 9.814, 7.572], [-1.928, 1.916, 7.586], [-5.89, 5.86, 7.639], [-1.99, 5.869, 7.646], [1.901, 5.954, 7.704], [-5.944, 3.9, 9.08], [-1.935, 7.843, 9.001], [-1.945, 3.843, 9.018], [2.056, 7.981, 9.188], [1.982, 3.874, 9.105], [-3.889, 9.667, 9.615], [-3.766, 6.194, 10.191], [-3.965, 3.183, 10.257], [-0.04, 8.612, 10.375], [-0.006, 3.816, 10.396], [-7.562, 4.857, 11.193], [-1.944, 7.776, 11.367], [2.353, 6.335, 11.675], [-2.253, 0.918, 12.189], [-2.009, 3.705, 12.171], [-4.798, 5.171, 12.434], [1.386, 3.651, 12.68], [-3.61, 8.784, 12.916], [-0.07, 6.624, 12.694], [-4.732, 2.145, 12.854], [-0.577, -0.345, 13.577], [-2.679, 6.158, 13.11], [-6.513, 4.821, 13.668], [-0.521, 2.219, 14.051], [-2.66, 0.895, 14.413], [-3.854, 4.165, 14.339], [2.059, 5.791, 14.329], [-4.656, 6.768, 14.377], [-0.935, 4.835, 14.418], [-6.595, 2.677, 14.598], [-1.722, 7.878, 14.437], [1.07, 3.833, 15.97], [-5.725, 4.88, 16.054], [0.186, 6.806, 15.967], [-3.832, 8.802, 16.045], [-4.734, 1.909, 16.078], [-1.967, 3.014, 16.139], [-0.81, 0.076, 16.185], [-2.789, 5.924, 16.031], [0.091, 1.98, 17.684], [-6.712, 2.911, 17.613], [-3.812, 3.934, 17.643], [-2.801, 0.966, 17.644], [2.074, 5.85, 17.566], [-4.79, 6.843, 17.586], [-1.808, 7.824, 17.582], [-0.853, 4.88, 17.596], [-0.854, -0.023, 19.256], [-3.792, 8.806, 19.128], [-4.766, 1.946, 19.26], [0.124, 6.835, 19.111], [1.093, 3.901, 19.179], [-5.773, 4.882, 19.126], [-2.811, 5.867, 19.182], [-1.844, 2.927, 19.264], [0.096, 1.958, 20.828], [-6.722, 2.883, 20.737], [-3.772, 3.897, 20.796], [-2.808, 0.974, 20.827], [2.087, 5.824, 20.705], [-4.777, 6.883, 20.681], [-1.843, 7.852, 20.703], [-0.866, 4.869, 20.8]]}}, {"contact_face": "(110)", "contact_strains_percent": [-1.2, -6.9], "area_angstrom2": 76.9, "formula": "Co33Ge40Sc36Si47", "electron_barrier_eV": 0.32, "hole_barrier_eV": 0.71, "interface_energy_J_per_m2": -0.32, "rough_electron_barriers_at_the_semiconductors_upper_and_lower_faces_from_the_field_in_its_middle_eV": [0.51, 0.13], "depth_of_the_deepest_atom_whose_bonding_differs_from_the_bulks_angstrom": 4.2, "k_mesh": [4, 4, 1], "largest_force_eV_per_angstrom": 0.045, "relaxation_settled": true, "thickest_mixed_layer_angstrom": 3.2, "contact_atoms": 69, "contact_atoms_over_3.6_angstrom_from_the_semiconductors": 26, "structure_from_the_learned_potential": {"lattice_angstrom": [[3.921, 7.841, 0.0], [-7.841, 3.921, 0.0], [-4.785, -1.521, 36.4]], "species": ["Co", "Sc", "Co", "Sc", "Sc", "Sc", "Sc", "Co", "Co", "Sc", "Co", "Co", "Si", "Si", "Si", "Si", "Co", "Si", "Co", "Si", "Co", "Co", "Si", "Sc", "Sc", "Sc", "Sc", "Sc", "Ge", "Ge", "Ge", "Ge", "Ge", "Si", "Si", "Si", "Si", "Si", "Ge", "Ge", "Ge", "Ge", "Ge", "Si", "Si", "Si", "Si", "Si", "Ge", "Ge", "Ge", "Ge", "Ge", "Si", "Si", "Si", "Si", "Si", "Ge", "Ge", "Ge", "Ge", "Ge", "Si", "Si", "Si", "Si", "Si", "Ge", "Ge", "Ge", "Ge", "Ge", "Si", "Si", "Si", "Si", "Si", "Ge", "Ge", "Ge", "Ge", "Ge", "Si", "Si", "Si", "Si", "Si", "Ge", "Ge", "Ge", "Ge", "Ge", "Si", "Si", "Si", "Si", "Si", "Ge", "Ge", "Ge", "Sc", "Ge", "Ge", "Sc", "Sc", "Si", "Si", "Co", "Si", "Sc", "Co", "Co", "Sc", "Sc", "Sc", "Co", "Co", "Si", "Si", "Sc", "Co", "Co", "Co", "Co", "Co", "Sc", "Sc", "Sc", "Sc", "Co", "Sc", "Co", "Co", "Co", "Co", "Co", "Co", "Sc", "Sc", "Sc", "Sc", "Sc", "Sc", "Co", "Co", "Co", "Co", "Co", "Co", "Sc", "Sc", "Sc", "Sc", "Sc", "Sc"], "cartesian_positions_angstrom": [[-1.077, 2.756, -15.604], [-3.379, 1.661, -15.483], [-1.624, 8.025, -15.513], [-3.952, 6.659, -15.395], [-5.894, 3.115, -15.336], [-1.267, 5.418, -15.359], [1.294, 3.996, -15.338], [-4.181, 9.399, -15.359], [0.997, 6.727, -15.334], [3.164, 8.14, -15.16], [-3.013, 3.928, -14.12], [-6.521, 5.672, -13.902], [-2.837, 8.617, -13.729], [-0.213, 7.65, -13.622], [2.344, 5.903, -13.603], [-0.682, 3.316, -13.547], [-2.337, 6.494, -13.253], [-4.429, 5.311, -13.117], [-2.48, 1.69, -12.973], [-4.579, 2.729, -12.955], [-3.353, 10.642, -12.917], [0.204, 5.512, -12.883], [-0.26, 1.127, -12.486], [1.711, 3.552, -12.019], [-2.262, 4.135, -11.571], [1.743, 7.512, -11.396], [-1.834, 7.825, -11.203], [-5.939, 4.051, -10.973], [-3.89, 9.675, -10.681], [0.12, 9.755, -10.627], [-3.976, 6.086, -10.597], [-0.008, 5.593, -10.521], [-0.023, 2.226, -10.268], [2.003, 5.82, -9.134], [-1.986, 9.799, -9.102], [-1.989, 5.814, -9.094], [-2.007, 1.986, -8.998], [-5.839, 5.941, -8.948], [1.958, 7.797, -7.683], [-1.94, 7.821, -7.691], [-5.883, 3.905, -7.631], [-1.997, 3.922, -7.58], [1.997, 3.972, -7.588], [0.01, 7.833, -6.271], [-3.946, 3.92, -6.219], [-3.88, 7.846, -6.245], [-0.019, -0.006, -6.261], [0.005, 3.935, -6.239], [-3.921, 1.96, -4.852], [-3.921, 5.881, -4.852], [-3.921, 9.802, -4.852], [0.0, 1.96, -4.852], [0.0, 5.881, -4.852], [1.96, 5.881, -3.465], [-1.96, 1.96, -3.465], [-1.96, 5.881, -3.465], [-1.96, 9.802, -3.465], [-5.881, 5.881, -3.465], [1.96, 7.841, -2.079], [-1.96, 3.921, -2.079], [-1.96, 7.841, -2.079], [-5.881, 3.921, -2.079], [1.96, 3.921, -2.079], [-3.921, 7.841, -0.693], [0.0, 0.0, -0.693], [0.0, 3.921, -0.693], [0.0, 7.841, -0.693], [-3.921, 3.921, -0.693], [-3.921, 9.802, 0.693], [0.0, 1.96, 0.693], [0.0, 5.881, 0.693], [-3.921, 1.96, 0.693], [-3.921, 5.881, 0.693], [-1.96, 5.881, 2.079], [-1.96, 9.802, 2.079], [-5.881, 5.881, 2.079], [1.96, 5.881, 2.079], [-1.96, 1.96, 2.079], [-1.96, 7.841, 3.465], [-5.881, 3.921, 3.465], [1.96, 3.921, 3.465], [1.96, 7.841, 3.465], [-1.96, 3.921, 3.465], [0.0, 3.921, 4.852], [0.0, 7.841, 4.852], [-3.921, 3.921, 4.852], [-3.921, 7.841, 4.852], [0.0, 0.0, 4.852], [-0.008, 5.875, 6.235], [-3.922, 1.958, 6.196], [-3.975, 5.883, 6.31], [-3.848, 9.785, 6.216], [0.046, 1.983, 6.261], [-1.985, 2.003, 7.556], [2.027, 5.782, 7.563], [-1.896, 9.679, 7.638], [-5.889, 5.876, 7.835], [-2.003, 5.904, 7.716], [1.812, 7.845, 8.852], [-6.061, 3.751, 8.971], [-1.991, 3.85, 9.137], [0.126, 5.698, 9.334], [-1.993, 7.886, 9.258], [-5.24, 7.007, 10.109], [-0.15, 1.719, 9.811], [-4.136, 9.653, 9.914], [-4.101, 4.533, 10.093], [-0.151, 7.94, 11.002], [2.034, 7.836, 11.11], [-0.789, 3.837, 11.557], [-2.071, 6.277, 11.721], [-2.075, 8.882, 11.923], [1.177, 2.642, 12.01], [-6.194, 3.81, 11.89], [-3.214, 2.564, 11.899], [1.126, 5.499, 12.192], [-4.302, 5.54, 12.023], [-4.372, 10.287, 12.281], [-4.231, 7.952, 12.478], [-0.746, 1.32, 12.5], [-0.541, 8.358, 13.994], [-4.747, 3.246, 14.152], [-2.876, 7.138, 14.167], [-2.154, 1.941, 14.285], [-7.376, 4.603, 14.295], [-5.436, 8.545, 14.335], [-2.541, 4.555, 14.204], [0.068, 3.34, 14.316], [-3.059, 9.777, 14.353], [2.124, 7.259, 14.364], [-0.233, 5.874, 14.38], [-5.171, 5.896, 14.336], [-1.819, 9.115, 16.531], [-3.786, 5.217, 16.489], [-4.459, 10.475, 16.548], [-6.419, 6.554, 16.501], [0.768, 7.851, 16.526], [-1.24, 3.935, 16.493], [-4.126, 7.846, 16.56], [-6.07, 3.916, 16.549], [1.079, 5.242, 16.571], [-0.842, 1.357, 16.562], [-1.526, 6.539, 16.499], [-3.51, 2.568, 16.475], [-2.819, 7.192, 18.828], [-4.768, 3.214, 18.789], [-5.494, 8.502, 18.755], [-7.389, 4.619, 18.752], [-0.234, 5.861, 18.839], [-2.154, 1.985, 18.766], [-5.097, 5.861, 18.707], [-3.171, 9.846, 18.754], [0.123, 3.296, 18.749], [2.09, 7.219, 18.709], [-2.502, 4.565, 18.764], [-0.52, 8.428, 18.794]]}, "structure_relaxed_in_r2scan": {"lattice_angstrom": [[3.921, 7.841, 0.0], [-7.841, 3.921, 0.0], [-4.839, -1.417, 36.345]], "species": ["Co", "Sc", "Co", "Sc", "Sc", "Sc", "Sc", "Co", "Co", "Sc", "Co", "Co", "Si", "Si", "Si", "Si", "Co", "Si", "Co", "Si", "Co", "Co", "Si", "Sc", "Sc", "Sc", "Sc", "Sc", "Ge", "Ge", "Ge", "Ge", "Ge", "Si", "Si", "Si", "Si", "Si", "Ge", "Ge", "Ge", "Ge", "Ge", "Si", "Si", "Si", "Si", "Si", "Ge", "Ge", "Ge", "Ge", "Ge", "Si", "Si", "Si", "Si", "Si", "Ge", "Ge", "Ge", "Ge", "Ge", "Si", "Si", "Si", "Si", "Si", "Ge", "Ge", "Ge", "Ge", "Ge", "Si", "Si", "Si", "Si", "Si", "Ge", "Ge", "Ge", "Ge", "Ge", "Si", "Si", "Si", "Si", "Si", "Ge", "Ge", "Ge", "Ge", "Ge", "Si", "Si", "Si", "Si", "Si", "Ge", "Ge", "Ge", "Sc", "Ge", "Ge", "Sc", "Sc", "Si", "Si", "Co", "Si", "Sc", "Co", "Co", "Sc", "Sc", "Sc", "Co", "Co", "Si", "Si", "Sc", "Co", "Co", "Co", "Co", "Co", "Sc", "Sc", "Sc", "Sc", "Co", "Sc", "Co", "Co", "Co", "Co", "Co", "Co", "Sc", "Sc", "Sc", "Sc", "Sc", "Sc", "Co", "Co", "Co", "Co", "Co", "Co", "Sc", "Sc", "Sc", "Sc", "Sc", "Sc"], "cartesian_positions_angstrom": [[-1.094, 2.754, -15.525], [-3.346, 1.71, -15.471], [-1.522, 8.009, -15.512], [-3.898, 6.57, -15.279], [-5.928, 2.953, -15.459], [-1.199, 5.434, -15.503], [1.251, 3.765, -15.185], [-4.162, 9.274, -15.382], [1.078, 6.628, -15.382], [3.163, 8.041, -15.178], [-3.209, 4.176, -14.13], [-5.89, 5.026, -13.499], [-2.725, 8.63, -13.735], [-0.012, 7.676, -13.659], [2.423, 5.771, -13.612], [-0.998, 3.676, -13.524], [-2.062, 6.566, -13.292], [-3.997, 5.71, -12.651], [-2.411, 1.852, -13.042], [-4.702, 3.009, -13.027], [-3.364, 10.621, -12.919], [0.319, 5.516, -12.922], [-0.119, 1.345, -12.723], [1.654, 3.596, -11.756], [-2.128, 4.066, -11.25], [1.876, 7.64, -11.545], [-1.977, 7.717, -11.167], [-6.03, 3.995, -10.913], [-3.957, 9.625, -10.711], [0.057, 9.697, -10.847], [-4.004, 5.911, -10.228], [0.038, 5.77, -10.555], [-0.142, 2.045, -10.33], [1.99, 5.867, -9.141], [-2.021, 9.78, -9.117], [-1.908, 5.855, -8.976], [-2.128, 1.958, -9.038], [-5.995, 5.935, -8.871], [1.929, 7.815, -7.674], [-1.936, 7.868, -7.639], [-5.925, 3.878, -7.619], [-1.985, 3.89, -7.598], [1.965, 4.01, -7.596], [0.011, 7.84, -6.242], [-3.951, 3.92, -6.237], [-3.908, 7.843, -6.241], [-0.044, -0.002, -6.249], [-0.006, 3.931, -6.231], [-3.921, 1.96, -4.852], [-3.921, 5.881, -4.852], [-3.921, 9.802, -4.852], [0.0, 1.96, -4.852], [0.0, 5.881, -4.852], [1.96, 5.881, -3.465], [-1.96, 1.96, -3.465], [-1.96, 5.881, -3.465], [-1.96, 9.802, -3.465], [-5.881, 5.881, -3.465], [1.96, 7.841, -2.079], [-1.96, 3.921, -2.079], [-1.96, 7.841, -2.079], [-5.881, 3.921, -2.079], [1.96, 3.921, -2.079], [-3.921, 7.841, -0.693], [0.0, 0.0, -0.693], [0.0, 3.921, -0.693], [0.0, 7.841, -0.693], [-3.921, 3.921, -0.693], [-3.921, 9.802, 0.693], [0.0, 1.96, 0.693], [0.0, 5.881, 0.693], [-3.921, 1.96, 0.693], [-3.921, 5.881, 0.693], [-1.96, 5.881, 2.079], [-1.96, 9.802, 2.079], [-5.881, 5.881, 2.079], [1.96, 5.881, 2.079], [-1.96, 1.96, 2.079], [-1.96, 7.841, 3.465], [-5.881, 3.921, 3.465], [1.96, 3.921, 3.465], [1.96, 7.841, 3.465], [-1.96, 3.921, 3.465], [0.0, 3.921, 4.852], [0.0, 7.841, 4.852], [-3.921, 3.921, 4.852], [-3.921, 7.841, 4.852], [0.0, 0.0, 4.852], [-0.009, 5.873, 6.225], [-3.944, 1.96, 6.202], [-3.987, 5.885, 6.294], [-3.846, 9.785, 6.222], [0.056, 1.984, 6.256], [-1.982, 1.971, 7.524], [2.023, 5.732, 7.552], [-1.903, 9.655, 7.662], [-5.873, 5.838, 7.828], [-2.01, 5.869, 7.674], [1.908, 7.816, 8.804], [-6.018, 3.738, 9.004], [-1.992, 3.813, 9.109], [0.074, 5.81, 9.3], [-2.024, 7.849, 9.289], [-5.173, 6.959, 10.087], [-0.112, 1.68, 9.781], [-4.162, 9.667, 9.88], [-4.066, 4.605, 10.09], [-0.199, 8.072, 10.973], [1.946, 7.833, 11.087], [-0.745, 3.855, 11.384], [-1.994, 6.293, 11.818], [-2.099, 8.914, 11.96], [1.156, 2.603, 11.951], [-6.17, 3.815, 11.895], [-3.167, 2.644, 11.906], [1.134, 5.506, 12.183], [-4.22, 5.543, 12.095], [-4.38, 10.32, 12.294], [-4.231, 7.954, 12.465], [-0.743, 1.249, 12.462], [-0.546, 8.409, 14.009], [-4.776, 3.253, 14.171], [-2.9, 7.154, 14.202], [-2.172, 1.928, 14.245], [-7.401, 4.578, 14.282], [-5.464, 8.552, 14.304], [-2.572, 4.552, 14.222], [0.017, 3.338, 14.238], [-3.089, 9.786, 14.345], [2.079, 7.25, 14.348], [-0.263, 5.893, 14.338], [-5.214, 5.914, 14.296], [-1.825, 9.121, 16.503], [-3.804, 5.224, 16.455], [-4.482, 10.489, 16.52], [-6.452, 6.561, 16.459], [0.743, 7.852, 16.514], [-1.252, 3.933, 16.47], [-4.147, 7.86, 16.516], [-6.075, 3.935, 16.516], [1.048, 5.246, 16.529], [-0.872, 1.351, 16.534], [-1.547, 6.536, 16.486], [-3.517, 2.564, 16.468], [-2.828, 7.206, 18.792], [-4.766, 3.218, 18.756], [-5.513, 8.518, 18.688], [-7.395, 4.642, 18.706], [-0.288, 5.863, 18.764], [-2.185, 1.968, 18.798], [-5.078, 5.921, 18.652], [-3.173, 9.862, 18.685], [0.09, 3.272, 18.699], [2.085, 7.237, 18.739], [-2.535, 4.528, 18.748], [-0.54, 8.432, 18.788]]}}], "notes_on_the_results": {"notes": ["in all of its cells the two crystals have mixed, so the interface isn't abrupt: the barrier there is that of the mixed layer found, and not of the contact's own crystal and face, and the interface energy includes the heat of that reaction, as far as this thin cell and short search let it go", "the search could add or remove atoms at the chemical potentials given, as if from a reservoir, and the interface energy includes what that gained; had the two crystals been their only source, with pure elements left over, the same cells would give −0.07 J/m², or less if those elements reacted in turn"]}, "run_times": ["structure search with the learned potential PET-MAD, 3 runs (156 to 173 atoms): 813 to 1,040 s each on 16 vCPUs (AMD EPYC).", "r²SCAN relaxation in our DFT code, 2 runs (156 to 161 atoms): 145 to 255 s each on 16 vCPUs (AMD EPYC).", "r²SCAN single point in our DFT code (161 atoms): 315 s on 60 vCPUs (AMD EPYC).", "r²SCAN single point in our DFT code (156 atoms): 409 s on 16 vCPUs (AMD EPYC)."]}